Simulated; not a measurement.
{"formula": "NH4MnAs3S6", "space_group": "R3", "property": "magnetocrystalline anisotropy and orbital moments", "method": {"name": "r²SCAN with spin–orbit coupling, in the projected form, by second variation", "program": "dft", "known_error": "On insulators with first-row d³ or high-spin d⁵ ions in our tests, it missed the measured anisotropy by up to 0.35 meV per magnetic atom. On eight of those in the DFT code, second variation missed by up to 0.13 meV, which was half of that crystal's measured value, and gave the wrong sign for one with a tiny anisotropy. r²SCAN has no unique form for spins that can tilt. On 60 random magnets with small cells, in the DFT code but with older PAW data and coarser k-meshes, the spin–orbit part in its multicollinear form, which we trust less, differed from the projected form's by a median of 21%, and had the other sign for 6. In the projected form, second variation came within 10% of self-consistent runs for 56 of the 58 of those that had both."}, "notes": ["These values belong to the calculated collinear order, which may well not be the real one, and another order would have others.", "The anisotropy is for 0 K, and includes the dipolar energy. We haven't tested the orbital moments against measurements.", "The remaining notes are on the crystal's structure and ground state.", "r²SCAN can choose the wrong magnetic order, or give one to a crystal that really has none."], "caution": "Some of these results are doubtful; see the notes after them.", "structure": {"cell": {"a": 9.262, "c": 11.117}, "sites": [["N", "3a", 0, 0, 0], ["H", "3a", 0, 0, 0.0922], ["H", "9b", 0.0488, 0.1214, 0.9707], ["Mn", "3a", 0, 0, 0.3807], ["As", "9b", 0.15, 0.4415, 0.3285], ["S", "9b", 0.0454, 0.8108, 0.5488], ["S", "9b", 0.1305, 0.4156, 0.9282]], "relaxed_in": "r²SCAN", "starting_structure": "a measured one from the Crystallography Open Database"}, "values": {"anisotropy_constant_MJ_per_m3": 0.0087, "anisotropy_energy_meV_per_magnetic_atom": 0.015, "easy_axis": "[1 0.44 0.23]", "hard_axis": "[−0.44 −0.21 1]", "direction_is_clear_of_the_known_error": false, "orbital_moments_μB": {"spins along [1 0.44 0.23]": {"Mn": 0.005}, "spins along [0.08 1 0.01]": {"Mn": 0.005}}}, "ground_state": {"method": "r²SCAN", "program": "dft", "energy_above_hull_meV_per_atom": 0, "magnetic_order": "antiferromagnetic"}, "notes_on_the_results": {"notes": ["In the calculated order, spins are opposed in 2/3 of the Mn–Mn pairs at 6.51 Å and in 2/3 at 9.14 Å. The real crystal's pattern can be another.", "Spin–orbit coupling is added to the collinear state by second variation. In r²SCAN the spin moments within atomic spheres are Mn ±4.32 μB. Without spin–orbit coupling, and on a rough k-mesh, the gap is about 2.1 eV.", "The easiest direction comes out as [1 0.44 0.23]. Spins along [0.08 1 0.01] cost 0.0149 meV per magnetic atom more, and along [−0.44 −0.21 1], the hardest, 0.0288. The barrier between the first two is K = 0.0087 MJ/m³. K is less than semilocal functionals usually miss by in an insulator, so which direction is easier isn't settled. The order has less symmetry than the crystal, and this is for the domain whose spins are reversed by the shortest step along [1 2 −1] and kept by that along [211].", "In meV per magnetic atom, the energy along [0.08 1 0.01] less that along [1 0.44 0.23] is made of −0.0022 from spin–orbit coupling in second variation and +0.0172 from the dipolar fields between the atoms (without a sample's shape). Half the change in each element's spin–orbit energy is N +0.0000, H +0.0000, Mn −0.0008, As +0.0004, S −0.0018. That splits what two elements cause together equally between them, and would add up to the first part if second order were exact.", "Orbital moments are means over a site's atoms, projected on orthogonalised (Löwdin) atomic orbitals, in second variation, and positive where parallel to the atom's spin.", "The dipolar part is summed over the spin density of the run without spin–orbit coupling. It leaves out each atom's field on itself, taking an atom to be all the points that lie nearest to it. With touching spheres as the atoms, it would be +0.0171 meV per magnetic atom, in place of +0.0172.", "In its projected form, r²SCAN sees the spin density only along the direction that is being tested, so a tilt of the spins away from that direction has no exchange field.", "The finest k-mesh has 128 points, with a smearing of 0.05 eV. The directions are compared by their free energies at that smearing. The PAW data and the cutoff, of 561 eV, are the defaults of the DFT code.", "The remaining notes are on the crystal's structure and ground state.", "Without a U, the gap in r²SCAN of a compound with moments on an open d shell can be several times too narrow."]}, "run_times": {"this_property": ["r²SCAN single point (30 atoms, 16 k-points, spin-polarised): 37 s on 8 vCPUs (Intel Xeon).", "NumPy and SciPy, dipolar sum over the spin density: 23 s on 8 vCPUs (Intel Xeon).", "r²SCAN single point with force-theorem magnetic anisotropy, continued from the converged state, 2 runs (30 atoms, 16 k-points, spin-polarised): 2.3 min and 7.6 min (128-point k-mesh for the non-self-consistent bands) on 8 vCPUs (Intel Xeon).", "Together these used 87 vCPU-minutes."]}}